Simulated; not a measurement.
{"formula": "CaGaSn", "space_group": "P6_3/mmc", "property": "electric field gradients and quadrupole couplings", "method": {"name": "r²SCAN", "program": "dft", "known_error": "In our tests on 74 crystals, 83 quadrupole couplings of various elements lay typically 10% from the measured ones, and within 25% four times in five, though small ones can be far off."}, "notes": ["The gradients are for atoms at rest. Vzz is the tensor's principal value of largest size. A coupling is the size of eQVzz/h, for the isotope's tabulated quadrupole moment Q (Stone, IAEA, INDC(NDS)-0833, 2021). A site's number counts its element's sites in the structure's order.", "Spin–orbit coupling is left out, which can move the gradients at and beside Sn. In our tests it moved some heavy elements' by next to nothing, and Bi's in Bi₂Se₃ by over half."], "caution": "Some of these results are doubtful; see the notes after them.", "values": {"sites": {"Ca1": {"Vzz_1e21_V_per_m2": 0.73, "asymmetry": 0.0, "isotope": "43Ca", "quadrupole_coupling_size_MHz": 0.722, "highest_NQR_line_MHz": 0.155}, "Ca2": {"Vzz_1e21_V_per_m2": 0.79, "asymmetry": 0.0, "isotope": "43Ca", "quadrupole_coupling_size_MHz": 0.784, "highest_NQR_line_MHz": 0.168}, "Ga": {"Vzz_1e21_V_per_m2": 4.16, "asymmetry": 0.0, "Vzz_axis": "along c (towards a neighbouring Ga)", "isotope": "69Ga", "quadrupole_coupling_size_MHz": 17.2, "highest_NQR_line_MHz": 8.61}, "Sn": {"Vzz_1e21_V_per_m2": -8.13, "asymmetry": 0.0}}}, "structure": {"cell": {"a": 4.468, "c": 17.753}, "sites": [["Ca", "2a", 0, 0, 0], ["Ca", "2b", 0, 0, 0.25], ["Ga", "4f", "1/3", "2/3", 0.1665], ["Sn", "4f", "1/3", "2/3", 0.6146]], "relaxed_in": "r²SCAN", "starting_structure": "a calculated one from the Materials Project"}, "ground_state": {"method": "r²SCAN", "program": "dft", "energy_above_hull_meV_per_atom": 0, "magnetic_order": "none"}, "notes_on_the_results": {"notes": ["By Löwdin's projections, Ga's p orbital along the axis of Vzz holds 0.71 electrons, and the two across it 0.78 each on average. These counts move charge from anions to cations, so they compare only between sites with like neighbours, and to about 0.03 electron. In our tests an imbalance of under 0.2 electron followed the gradient poorly.", "At Ca1, Ca2 and Sn, a coarser mesh of k-points may change the gradient by up to a quarter, or by 0.04 × 10²¹ V/m² where it is small."]}, "run_times": {"this_property": ["r²SCAN single point with electric field gradients (12 atoms, 784 k-points): 18 s on 16 vCPUs (Intel Xeon).", "r²SCAN single point with electric field gradients (12 atoms, 363 k-points): 15 s on 4 vCPUs (AMD EPYC).", "r²SCAN single point (12 atoms, 363 k-points): 22 s on 4 vCPUs (AMD EPYC).", "Together these used 7.3 vCPU-minutes."]}}